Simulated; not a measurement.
{"film": "amorphous InGaZnO₄", "defect": "one added H", "method": "Plane-wave PAW DFT in VASP 6.6.1, with the potentials In_d, Ga_d_GW, Zn, O and H, at 450 eV, in a periodic amorphous cell of about 72 metal atoms, made self-consistent at the one k-point (¼, ¼, ¼). Each run begins with a rough one in PBEsol, which in a charged cell gives a BRMIX warning, as it starts from neutral atoms. Every run is a single point at a structure that r²SCAN relaxed in our DFT code, in a cell that a learned potential had quenched. A defect's structure is a minimum from a search about one site. It needn't be the lowest there, nor its charge the stable one. The cell has one defect for about 100 O, and a uniform background cancels any charge. Its O are matched to the perfect film's by the least movement, which also names any vacant site, and a distance from the defect is from the nearest of that site and its H. The O K edge is the absorption of X-rays by one O's 1s electron, in the dipole approximation, as the mean of three polarisations. The cell is made self-consistent, without spin, with a whole 1s electron or half of one taken from that O and from the cell, in the meta-GGA r²SCAN or LAK. With that density held, the empty levels are found at four special k-points. A line's energy is its level, plus the cost in total energy of the whole hole in the same functional, plus one constant for each method, which puts crystalline ZnO's highest peak at 537.6 eV, the median of seven published spectra, which span 1.1 eV. Lines are Gaussians, 1 eV wide at half height, and there are no vibrations or excitations of a second electron. Everything is for 528 to 548 eV. The edge is where the cross-section first reaches 0.25 Mb, the mean energy is weighted by it, and a peak is a maximum that stands out by 3% of the highest. An initial-state shift is the depth of r²SCAN's 1s level with no hole, less the mean in the perfect cell. For that, the levels of the half of the atoms that lie furthest from the defect are aligned with the perfect cell's. The O is the hydroxyl's, or at a vacancy the one within 4 Å whose level the vacancy changes most, up or down. It's compared with the O at the same site of the perfect film. A film's spectrum would be the mean over all its O. The initial-state shifts aren't corrected for the charged defect's periodic images or background. In, Ga and Zn count as bonded to O within 2.65, 2.35 and 2.5 Å, and to H within 2.45, 2.2 and 2.25, and H to O within 1.3.", "film's_making": "The film is modelled by 8 cubic, periodic and stoichiometric cells of 168 atoms, with no surface and no hydrogen of their own. A learned potential cooled each from a melt, at 10 K/ps from 1,900 to 700 K, at no pressure. r²SCAN relaxed the cells to zero pressure, though a cube keeps a shear stress of about 1 GPa, and aged them: it put a vacancy (neutral, and +2) or a proton at each O, or a hydride beside each metal atom, relaxed, undid that and relaxed again, and kept any form that was over 0.04 eV lower with no O–O or metal–metal bond. A wider search can still find lower ones. A sputtered or ALD film isn't made so, and its structure may differ.", "known_errors": "At three sites in r²SCAN with a whole hole, a 3×3×3 mesh in place of the four k-points changed the cross-section by 1% on average, and moved the edge and peaks by at most 0.1 eV, though a faint peak can come or go. No larger cell was tried, and no second code has repeated a spectrum.", "lab_check": "Six measured peaks of crystalline β-Ga₂O₃, In₂O₃ and Mg(OH)₂ were compared with our nearest ones. On the scale that we had fixed beforehand, from the highest peaks of ZnO and MgO, r²SCAN's with a whole hole were 1.0 eV off on average, or 30% of the peaks' spacing, which misses our bar of 15%. That matched different peaks of MgO, so after seeing the spectra we set the scale here on ZnO alone. On it the miss is 0.5 eV (15%) with a whole hole in either functional, which is no fresh test. Half a hole does as well on the oxides, but gives no separate first peak in the hydroxide. The heights weren't checked, and we found no measured spectrum of a film like these or of a defect.", "series": "O K edges: added H atoms in amorphous InGaZnO₄", "cell": {"name": "cell 6, site 166", "atoms_with_no_defect": "In24 Ga24 Zn24 O96", "side_Å": 12.75, "film's_density_g/cm³": 5.84}, "charge": "+1", "hydrogen_is": "a hydroxyl", "atoms_within_4_Å_of_the_defect_or_described_below,_by_their_numbers_in_this_cell,_xyz_in_Å": "H 168: 0.00 0.00 0.00; O 107: 0.26 0.83 0.48; O 114: -0.01 -1.53 -0.95; Ga 24: 0.60 0.40 2.37; Zn 49: -1.26 2.28 0.25; Zn 57: 1.19 -2.34 0.45; O 85: -1.41 1.71 -1.54; In 8: 1.88 1.62 -1.10; O 108: 1.99 -0.88 1.72; O 139: -3.06 -0.01 0.43; Zn 48: 1.57 -1.63 -2.11; In 5: -2.72 0.10 -1.66; Ga 27: -1.31 -2.91 -1.14; O 83: 2.17 0.18 -2.67; O 116: 3.19 1.25 0.48; O 94: -1.02 1.56 2.95; O 153: -1.64 -3.00 0.79; O 166: 2.95 -1.86 -0.59; O 155: -0.07 -0.96 3.42; Ga 43: 3.60 -0.57 0.65; O 126: -0.07 3.68 0.87; In 0: -2.93 0.84 2.38; O 146: 0.97 2.96 -2.30", "O": "atom 107", "is": "a hydroxyl's O", "neighbours_(and_how_many_O_each_metal_has)": "Ga at 1.96 Å (5 O), Zn at 2.12 Å (4 O), In at 2.40 Å (5 O); H at 0.996 Å", "from_the_defect_Å": 1.0, "in_the_perfect_film": "Ga at 1.84 Å (5 O), Zn at 1.97 Å (4 O), In at 2.10 Å (4 O)", "moved_from_there_Å": 0.22, "initial-state_shift_in_r²SCAN_eV": 0.95, "of_which_the_change_from_the_perfect_film_eV": 1.52, "absorption_in_the_perfect_film": {"cross-section_in_Mb_at_every_0.5_eV_from_528_eV": {"r²SCAN, whole hole": "0.00 0.00 0.00 0.00 0.02 0.09 0.22 0.37 0.43 0.47 0.54 0.71 0.84 0.91 0.86 0.71 0.61 0.56 0.52 0.49 0.54 0.70 0.79 0.70 0.59 0.54 0.53 0.55 0.51 0.48 0.50 0.48 0.42 0.42 0.45 0.48 0.46 0.42 0.37 0.36 0.37", "r²SCAN, half a hole": "0.00 0.00 0.00 0.01 0.05 0.13 0.27 0.39 0.46 0.43 0.49 0.68 0.89 0.98 0.89 0.80 0.74 0.69 0.62 0.59 0.70 0.86 0.87 0.77 0.69 0.66 0.68 0.65 0.59 0.60 0.60 0.52 0.51 0.54 0.56 0.56 0.55 0.49 0.45 0.44 0.40", "LAK, whole hole": "0.00 0.00 0.00 0.01 0.03 0.11 0.25 0.37 0.42 0.48 0.56 0.73 0.83 0.88 0.82 0.68 0.58 0.54 0.49 0.46 0.52 0.68 0.78 0.68 0.57 0.52 0.50 0.52 0.49 0.47 0.49 0.47 0.41 0.40 0.44 0.47 0.45 0.41 0.37 0.36 0.36"}, "peaks_in_eV_(and_Mb)": {"r²SCAN, whole hole": "534.6 (0.91), 539.0 (0.79), 545.6 (0.48)", "r²SCAN, half a hole": "534.4 (0.98), 538.7 (0.89), 541.1 (0.69), 545.4 (0.56)", "LAK, whole hole": "534.6 (0.88), 538.9 (0.78), 545.5 (0.47)"}, "edge_eV": {"r²SCAN, whole hole": 531.08, "r²SCAN, half a hole": 530.93, "LAK, whole hole": 531.01}, "mean_energy_eV": {"r²SCAN, whole hole": 538.84, "r²SCAN, half a hole": 539.06, "LAK, whole hole": 538.79}}, "absorption_with_the_defect": {"cross-section_in_Mb_at_every_0.5_eV_from_528_eV": {"r²SCAN, whole hole": "0.00 0.00 0.00 0.00 0.00 0.00 0.00 0.00 0.01 0.06 0.18 0.34 0.48 0.63 0.72 0.82 0.94 1.08 1.02 0.83 0.91 1.16 1.19 1.02 0.87 0.87 0.77 0.58 0.45 0.40 0.42 0.44 0.43 0.42 0.40 0.38 0.37 0.39 0.43 0.44 0.41", "r²SCAN, half a hole": "0.00 0.00 0.00 0.00 0.00 0.00 0.00 0.01 0.04 0.11 0.23 0.33 0.42 0.46 0.63 0.81 0.90 0.93 0.82 0.69 0.68 0.75 0.91 1.08 1.27 1.47 1.35 0.98 0.69 0.61 0.59 0.56 0.57 0.55 0.51 0.47 0.48 0.51 0.53 0.51 0.48", "LAK, whole hole": "0.00 0.00 0.00 0.00 0.00 0.00 0.00 0.00 0.01 0.06 0.17 0.32 0.47 0.64 0.72 0.81 0.91 1.08 1.08 0.90 0.91 1.11 1.11 0.95 0.81 0.82 0.78 0.60 0.46 0.39 0.40 0.43 0.43 0.42 0.40 0.39 0.37 0.37 0.41 0.43 0.41"}, "peaks_in_eV_(and_Mb)": {"r²SCAN, whole hole": "536.6 (1.09), 538.8 (1.21), 543.5 (0.44)", "r²SCAN, half a hole": "536.3 (0.93), 540.6 (1.48), 546.9 (0.53)", "LAK, whole hole": "536.7 (1.12), 538.7 (1.15), 543.8 (0.43)"}, "edge_eV": {"r²SCAN, whole hole": 533.22, "r²SCAN, half a hole": 533.1, "LAK, whole hole": 533.26}, "mean_energy_eV": {"r²SCAN, whole hole": 539.58, "r²SCAN, half a hole": 540.19, "LAK, whole hole": 539.56}}, "change_from_the_perfect_film_eV": {"edge": {"r²SCAN, whole hole": 2.14, "r²SCAN, half a hole": 2.17, "LAK, whole hole": 2.25}, "mean energy": {"r²SCAN, whole hole": 0.74, "r²SCAN, half a hole": 1.13, "LAK, whole hole": 0.77}}, "run_times": ["r²SCAN ground state, with core levels and field gradients, in VASP, 2 runs (168 to 169 atoms): 497 to 748 s each on 16 vCPUs (AMD EPYC, Intel Xeon).", "r²SCAN single point with a core hole, and its absorption at that density, in VASP, 2 runs (168 to 169 atoms): 1,384 to 2,599 s each on 16 vCPUs (AMD EPYC, Intel Xeon).", "r²SCAN single point with half a core hole, and its absorption at that density, in VASP, 2 runs (168 to 169 atoms): 2,143 to 2,454 s each on 16 vCPUs (AMD EPYC, Intel Xeon).", "LAK single point with a core hole, and its absorption at that density, in VASP, 2 runs (168 to 169 atoms): 1,530 to 2,687 s each on 16 vCPUs (AMD EPYC).", "LAK ground state, with core levels and field gradients, in VASP, 2 runs (168 to 169 atoms): 847 to 1,201 s each on 16 vCPUs (AMD EPYC)."]}